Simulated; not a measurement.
{"material": "amorphous Hf₉₄Y₆ oxide", "family": "amorphous high-κ oxides", "design": {"base": "Hf", "second": "Y", "second_percent": 6, "third": null, "third_percent": 0, "fourth": null, "fourth_percent": 0, "nitrogen": 0}, "nominal_atomic_percent": {"Hf": 31.65, "O": 66.33, "Y": 2.02}, "method": "One cell of this glass, which learned potentials quenched from the melt and DFT then relaxed. One cell's values scatter about the glass's. Springs kept the hot anions from pairing. So fast a quench leaves more disorder than a real glass has, and the composition may really crystallise or unmix. VASP then calculated the cells in r²SCAN+rVV10 at one k-point, without spin. A cell counts as relaxed if no force is over 0.15 eV/Å. A learned potential proposes how the ions follow a strain or a field, and directions in which it slides are pinned. That can leave one cell's modulus a fifth too high. The moduli are Voigt's averages, an upper bound. Neighbours are counted within 1.32 times the cation's usual distance to its three nearest anions, and their means are over the cations. The mean bond length averages each kind of bond's median. The formation energy is from the elements' crystals and molecules, whose runs had their own cutoff and k-meshes, with no correction. The electrons' responses are plain r²SCAN's. The spectrum is of independent electrons on a finer mesh, with the empty bands raised by HSE06's shift. Tauc's line is fitted where α is 30,000 to 200,000 per cm, and no gap is given where it ends well below the cells' lowest transitions. The index is at 633 nm, from ε∞ in a finite field, with that spectrum's dispersion.", "check_against_measurements": {"summary": "Against measurements on dense films and bulk glasses of oxides and oxynitrides, this method's mean error, and its root-mean-square error in a change, were: density 1% low and 5% (45 cases); Young's modulus 18% low and 21% (29 cases); index 1% high and 3% (34 cases); dielectric constant κ 3% low and 37% (76 cases); Tauc gap 13% low and 23% (31 cases, and 1 with no value). Over amorphous materials of all sorts, they were 1% high and 2% for 50 bond lengths, and 1% high and 13% for 53 coordination numbers. No formation energy or thermal conductivity was compared.", "properties": {"density": {"bar": "met", "least_change_taken_as_resolved": "12%"}, "Young's modulus": {"bar": "missed, with an error in a change of 21% (23% among films), against a bar of 11% and 64% for predicting no change", "least_change_taken_as_resolved": "26%"}, "refractive index": {"bar": "missed, with an error in a change of 4.1% among films, against a bar of 3.5% and 19% for predicting no change", "least_change_taken_as_resolved": "7%"}, "dielectric constant κ": {"bar": "missed, with an error in a change of 37% (45% among films), against a bar of 15% and 90% for predicting no change", "least_change_taken_as_resolved": "57%"}, "Tauc gap": {"bar": "missed, with an error in a change of 23%, against a bar of 9% and 39% for predicting no change", "least_change_taken_as_resolved": "26%"}, "mean bond length": {"bar": "missed, with an error in a change of 2.7% among films, against a bar of 2% and 22% for predicting no change", "least_change_taken_as_resolved": "4%"}, "mean coordination number": {"bar": "missed, with an error in a change of 13% (15% among films), against a bar of 10% and 69% for predicting no change", "least_change_taken_as_resolved": "17%"}}}, "atoms_in_the_cell": {"Hf": 32, "O": 67, "Y": 2}, "density_g_per_cm3": 9.298, "youngs_modulus_gpa": 161.858, "mean_coordination": 6.412, "mean_bond_length_angstrom": 2.118, "formation_energy_ev_per_atom": -3.762, "static_dielectric_constant": 18.339, "refractive_index": 2.089, "tauc_gap_ev": 5.517, "bulk_modulus_gpa": 125.76, "shear_modulus_gpa": 62.956, "electronic_dielectric_constant": 4.24, "hse06_gap_between_levels_at_gamma_ev": 5.209, "failures": [], "structure_from_the_learned_potential": {"cubic_cell_side_angstrom": 10.785, "positions_angstrom": {"Hf": [[2.255, 0.506, 1.086], [7.14, 2.518, 5.436], [3.052, 7.96, 7.308], [6.037, 5.359, 3.358], [10.682, 7.458, 8.218], [4.776, 2.619, 1.348], [4.62, 0.026, 6.688], [6.221, 8.221, 1.82], [2.897, 5.267, 1.908], [2.536, 3.437, 9.608], [1.43, 0.187, 8.251], [10.006, 8.245, 4.694], [10.31, 5.03, 10.519], [8.592, 0.021, 2.76], [3.304, 2.801, 4.172], [8.384, 3.515, 1.817], [6.53, 8.198, 5.792], [2.447, 8.42, 2.741], [9.179, 10.464, 6.88], [1.867, 5.604, 5.254], [1.654, 0.106, 4.925], [2.338, 8.05, 10.353], [7.805, 5.629, 7.462], [7.385, 8.645, 9.502], [4.719, 4.812, 6.79], [4.903, 10.737, 3.387], [4.931, 0.115, 10.183], [7.042, 2.036, 8.646], [9.855, 1.118, 10.689], [9.876, 8.163, 0.904], [9.553, 5.012, 4.705], [0.742, 2.957, 2.348]], "O": [[0.651, 4.015, 9.112], [3.847, 4.352, 8.489], [7.701, 9.02, 7.274], [5.637, 6.309, 1.569], [4.282, 4.333, 3.038], [0.345, 0.645, 6.419], [0.292, 4.342, 5.896], [3.335, 1.797, 10.569], [1.044, 0.662, 10.252], [3.19, 9.817, 0.045], [0.102, 6.449, 4.312], [1.493, 4.343, 0.771], [5.112, 1.983, 3.419], [7.827, 7.856, 0.65], [9.223, 10.21, 0.759], [9.409, 8.433, 9.529], [5.835, 4.101, 5.151], [8.268, 4.701, 0.128], [4.748, 0.541, 1.397], [2.587, 9.929, 6.524], [1.873, 2.118, 8.076], [2.722, 10.52, 3.048], [1.812, 4.351, 3.472], [4.445, 8.813, 2.707], [4.928, 8.758, 6.947], [8.293, 1.574, 1.367], [9.914, 3.562, 3.31], [6.596, 4.135, 8.175], [2.797, 2.337, 2.116], [4.028, 4.325, 0.364], [2.99, 7.094, 1.176], [3.632, 7.327, 9.051], [6.946, 6.76, 9.039], [5.85, 2.167, 10.276], [6.144, 6.363, 6.558], [1.077, 8.88, 1.245], [5.848, 10.109, 5.107], [9.553, 5.76, 8.465], [10.113, 0.247, 8.626], [8.319, 1.54, 6.848], [8.439, 4.036, 6.172], [6.379, 3.827, 1.688], [0.73, 6.798, 9.98], [3.799, 0.11, 8.513], [7.93, 4.913, 3.406], [2.701, 6.672, 3.654], [6.717, 10.783, 9.025], [3.625, 0.907, 5.13], [3.134, 3.969, 5.78], [1.332, 6.82, 6.876], [8.861, 2.369, 9.306], [1.061, 9.035, 4.256], [5.773, 1.744, 6.845], [1.495, 8.88, 8.622], [10.165, 6.244, 1.32], [6.792, 10.059, 2.642], [5.755, 9.075, 10.737], [10.325, 8.774, 6.675], [9.042, 10.154, 4.83], [1.41, 1.958, 4.229], [9.336, 8.695, 2.827], [10.179, 3.137, 0.727], [8.627, 6.792, 5.695], [3.648, 6.397, 6.142], [6.403, 7.343, 3.885], [0.351, 1.01, 1.869], [7.926, 1.7, 3.887]], "Y": [[10.544, 2.876, 7.439], [6.133, 5.143, 10.46]]}}, "structure_relaxed_by_dft": {"cubic_cell_side_angstrom": 10.753, "positions_angstrom": {"Hf": [[2.223, 0.477, 1.106], [7.09, 2.502, 5.374], [3.051, 7.937, 7.288], [6.016, 5.336, 3.34], [10.648, 7.44, 8.185], [4.769, 2.612, 1.361], [4.608, 0.03, 6.687], [6.232, 8.195, 1.829], [2.889, 5.248, 1.911], [2.536, 3.424, 9.606], [1.433, 0.197, 8.232], [9.981, 8.217, 4.666], [10.275, 5.005, 10.489], [8.614, 0.028, 2.72], [3.295, 2.78, 4.177], [8.363, 3.487, 1.828], [6.521, 8.176, 5.776], [2.45, 8.387, 2.731], [9.156, 10.444, 6.849], [1.868, 5.581, 5.248], [1.645, 0.094, 4.908], [2.324, 8.037, 10.32], [7.784, 5.609, 7.43], [7.351, 8.627, 9.467], [4.719, 4.793, 6.782], [4.91, 10.697, 3.379], [4.905, 0.136, 10.16], [6.994, 2.048, 8.593], [9.802, 1.118, 10.628], [9.851, 8.124, 0.867], [9.526, 4.997, 4.687], [0.741, 2.932, 2.35]], "O": [[0.663, 4.02, 9.081], [3.838, 4.344, 8.48], [7.687, 8.992, 7.258], [5.574, 6.298, 1.565], [4.271, 4.284, 3.015], [0.349, 0.655, 6.418], [0.295, 4.333, 5.879], [3.335, 1.767, 10.547], [1.036, 0.701, 10.23], [3.193, 9.785, 0.073], [0.115, 6.43, 4.296], [1.491, 4.312, 0.768], [5.136, 1.974, 3.455], [7.807, 7.796, 0.636], [9.165, 10.16, 0.709], [9.372, 8.413, 9.481], [5.82, 4.109, 5.12], [8.239, 4.676, 0.127], [4.754, 0.543, 1.412], [2.582, 9.886, 6.497], [1.884, 2.121, 8.059], [2.722, 10.481, 3.052], [1.816, 4.323, 3.468], [4.442, 8.779, 2.708], [4.921, 8.725, 6.936], [8.247, 1.557, 1.321], [9.894, 3.559, 3.301], [6.56, 4.126, 8.14], [2.789, 2.296, 2.123], [4.012, 4.299, 0.368], [2.947, 7.07, 1.172], [3.622, 7.294, 9.033], [6.931, 6.741, 9.002], [5.834, 2.172, 10.253], [6.125, 6.349, 6.538], [1.073, 8.897, 1.235], [5.853, 10.096, 5.12], [9.528, 5.735, 8.437], [10.071, 0.244, 8.607], [8.242, 1.521, 6.805], [8.396, 4.015, 6.133], [6.366, 3.827, 1.705], [0.69, 6.81, 9.985], [3.746, 0.088, 8.5], [7.919, 4.931, 3.38], [2.712, 6.64, 3.648], [6.633, 0.008, 8.935], [3.606, 0.898, 5.125], [3.136, 3.955, 5.771], [1.328, 6.791, 6.866], [8.821, 2.381, 9.245], [1.068, 8.992, 4.238], [5.706, 1.786, 6.813], [1.486, 8.858, 8.597], [10.131, 6.206, 1.338], [6.792, 10.036, 2.643], [5.755, 9.071, 10.724], [10.301, 8.753, 6.642], [9.053, 10.149, 4.799], [1.394, 1.946, 4.221], [9.317, 8.668, 2.795], [10.15, 3.109, 0.721], [8.608, 6.779, 5.688], [3.642, 6.376, 6.131], [6.404, 7.323, 3.867], [0.296, 0.97, 1.905], [7.949, 1.732, 3.829]], "Y": [[10.521, 2.882, 7.418], [6.116, 5.136, 10.435]]}}, "run_times": ["melt and quench on the learned potential PET-MAD-S 1.6 (with VASP's single points, to correct its pressure), 6 runs (101 atoms): 7,618 to 12,310 s each on 4 vCPUs (AMD EPYC).", "r²SCAN+rVV10 relaxation in VASP, 6 runs (101 atoms): 448 to 2,681 s each on 16 vCPUs (AMD EPYC).", "r²SCAN response to a field in VASP, 4 runs (101 atoms): 1,623 to 1,997 s each on 16 vCPUs (AMD EPYC).", "r²SCAN+rVV10 force constants in VASP, 4 runs (101 atoms): 537 to 1,081 s each on 16 vCPUs (AMD EPYC, Intel Xeon).", "r²SCAN+rVV10 elastic constants in VASP, 6 runs (101 atoms): 908 to 1,448 s each on 16 vCPUs (AMD EPYC, Intel Xeon).", "HSE06 levels in VASP, 4 runs (101 atoms): 305 to 379 s each on 16 vCPUs (AMD EPYC).", "r²SCAN optical spectrum in VASP, 4 runs (101 atoms): 594 to 1,017 s each on 16 vCPUs (AMD EPYC)."]}